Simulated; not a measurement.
{"property": "capture of carriers at a defect's level", "host": "β-Si₃N₄", "formula": "Si3N4", "space_group": "P6_3/m", "defect": "P on a site of Si next to a vacancy of Si", "symbol": "P_Si–v_Si", "level": "(0/-1)", "series": ["Capture at the levels of P_Si–v_Si in β-Si₃N₄", "Capture at the (0/-1) level of P_Si in β-Si₃N₄, alone and with a neighbouring defect", "Capture at the (0/-1) level of v_Si in β-Si₃N₄, alone and with a neighbouring defect"], "method": "Every value is calculated by DFT, and not measured, in our plane-wave PAW DFT code. Each is under its method's name: the screened hybrid HSE06; DD-r²SCAN, which is r²SCAN with a share of 1/ε∞ = 0.248 of unscreened exact exchange; the middle-range hybrid HISS; or plain r²SCAN, whose gap is too narrow. The cell has 168 sites, on r²SCAN's lattice, with one mean-value k-point and smooth cutoffs centred on 480 eV (HSE06 and HISS) and 510 eV (DD-r²SCAN and r²SCAN). Each charge's start came from a search of many sites, shapes and spins in r²SCAN and HSE06, on an earlier build. HSE06 relaxed those starts. To find two states that a downhill path joins, one charge's structure is then given the other charge and relaxed. Each method relaxed both states at those spins, and followed each along the line through the minima, with closed shells kept unpolarised. Lower electronic states were searched for at both minima's structures, and not at the other points. The points take a looser SCF tolerance than the default, which moved a test's energy by under 0.2 meV. Where the carrier leaves its orbital on the defect, the difference of the two curves is extended as a straight line. Levels have Kumagai and Oba's correction (Phys. Rev. B 89, 195205), and count from that method's own band edges. The ions beyond the cell are added, as a second vibration that a point charge displaces, to the relaxation energies, Huang–Rhys factors, light, barriers and cross-sections. Cross-sections follow Alkauskas, Yan and Van de Walle (Phys. Rev. B 90, 075202), on each method's anharmonic curves. All take HSE06's electron–phonon coupling with the bands within 26 meV of the edge, uncorrected for the cell's charge, and a point charge's Sommerfeld factor at HSE06's harmonic mean mass. That analysis is by our own code. There is no spin–orbit coupling, dispersion term, vibrational entropy or narrowing of the gap by vibrations.", "lab_check": {"result": "This kind missed most of the marks that were set before it was compared with measurements. Only its levels passed. The figures are HSE06's, mostly for Si, Ge and GaN, and no gate oxide or silicon nitride was checked.", "levels": "Passed in HSE06 and DD-r²SCAN, and missed in the other two. 55 of 57 were found, and missed by 0.13 eV on average (10% of the gap), and by up to 0.67. DD-r²SCAN's missed by 0.13, HISS's by 0.18 and r²SCAN's by 0.28. Differences within a host missed by 0.14 eV, which is 90% of their mean size, though those over 0.2 eV had the right sign in 93% of pairs. The only three in oxides (Ga₂O₃ and ZnO) were all about 0.4 eV too shallow (34 to 71% of their depth). HSE06's gaps of GaN and AlN are 8% too narrow, and the other hybrids' 5 to 16% too wide. Oxides' gaps may be further off.", "relaxation_energies": "Missed. 20 were too large by 0.17 eV on average (53% of the measured mean), as an offset and not a factor, and the other hybrids' were larger still. In GaN about 0.07 eV of that comes from how the measured ones are defined. Changes within a host were good to 28%, and those over 0.1 eV had the right sign in 96% of pairs. Ten phonon energies were 37% too low, largely as they leave out the ions beyond the cell.", "light": "Missed. All 16 energies were too low, by 0.45 eV on average (17%; DD-r²SCAN's missed by 12% and HISS's by 11%) and by up to 1.3 in ZnO, though changes over 0.2 eV within a host all had the right sign. Ten widths in GaN were within 11% on average, but their order was unreliable.", "cross_sections": "Missed badly. 30 of 44 got a value. The 16 that release under three times their relaxation energy were off by a median factor of 10, and by up to 10⁵. The other 14 were off by a median factor of about 6,000, and by up to 10¹⁰ or more, nearly all too low, as were all 7 at attractive centres.", "barriers": "Missed. The cross-sections' own had a value for only 11, which missed by 0.02 eV on average, or as much as their size. Of the 16 classical barriers on the curves, 8 were under 0.1 eV, and the rest were 0.12 to 2.3 eV. So a high barrier or a small cross-section here doesn't show that the real capture is slow."}, "known_error": "A random sample, of 69 levels of 25 defects, was repeated in HSE06 in a cell about twice as large, at one k-point. In gaps over 2 eV the levels moved by 0.3% of the gap on average, the relaxation energies by 1.5% of their mean and the barriers by 5% of theirs. In narrower gaps those were 1.3%, 7% and 27%, the last mostly in a few cases. Cross-sections typically moved under twofold, but at worst by over 10⁵ (in Ge). By the later, fuller set of those repeats, about one in nine distances between the minima, and one in seven Huang–Rhys factors, moved by 10% or more. Searching 26 crossings in all coordinates changed their barriers by about 20% of their mean, and lowered 5 by over 0.1 eV. In a small cell, VASP's HSE06 repeated 172 sums of the two relaxation energies to 0.3% of their mean in the wider gaps, and to 0.5% in the narrower. In one more it ended in another electronic state, and was 55% higher. A barrier that rests on an extended curve is rough. Searching 61 defects again, with three times the random moves, found a lower state at 7 of their 183 stable charges (4%).", "definitions": "Q is the mass-weighted distance along the straight line from the higher charge's minimum (x = 0) to the lower's (x = 1). A charge's relaxation energy is its energy at the other's structure above its own minimum. Its phonon energy is from the cell's curvature along Q about that minimum, and its Huang–Rhys factor counts the phonons in its relaxation. A barrier on the curves is the least classical energy at which the two states meet, with the carrier at its band's edge. Tunnelling or a crossing off the line can make a real activation energy far lower, and a repulsive centre's field adds to it. Marcus's is (released − λ)²/4λ, for the mean relaxation energy λ, where the two are within twofold. A capture is inverted if it releases more than the final charge's relaxation energy. Light's energies are vertical ones, between the level and that band's edge. They're given where they lie in the gap and both charges keep the carrier on the defect, and don't show that it glows. A width is at half height, for a Gaussian. It takes one vibration along the line for all those in the cell, and so is narrower than they would give wherever soft and stiff ones both take part. A cross-section is for direct capture by many phonons alone, into one final structure, and is the coefficient over √(3kT/m), with the density-of-states mass. It leaves out capture through excited or hydrogen-like states, other vibrations, Auger capture and light, so a real one can be far larger. The carrier is taken to be in its band, though many oxides trap holes by themselves. A host's atom between the sites, with an empty site beside it, has sometimes just swung aside by about 1 Å, with its bonds whole. A small v is a vacancy.", "notes_with_values_in_HSE06_unless_they_name_another_method": ["Some of these results are doubtful; see the notes after them."], "band_gap_eV": {"HSE06": 5.77, "DD-r²SCAN": 6.95, "HISS": 6.62, "r²SCAN": 4.99}, "level_above_valence_band_eV": {"HSE06": 1.29, "DD-r²SCAN": 1.91, "HISS": 1.86, "r²SCAN": 0.73}, "distance_between_the_minima_u½Å": {"HSE06": 0.97, "DD-r²SCAN": 0.97, "HISS": 0.98, "r²SCAN": 0.89}, "longest_move_of_an_atom_Å": {"HSE06": 0.1, "DD-r²SCAN": 0.1, "HISS": 0.1, "r²SCAN": 0.09}, "part_of_each_relaxation_energy_from_ions_beyond_the_cell_eV": 0.21, "states": [{"charge": 0, "net_spin_μB": 1, "structure_in_HSE06": "One N lies between the sites, with 1 N at 1.50 Å and 2 Si at 1.72 to 1.77 Å. One P lies on a 4-fold site of Si, with 4 N at 1.54 to 1.69 Å. A 4-fold site of Si is empty, 2.74 Å from the N and 2.88 Å from the P. A 3-fold site of N is empty, 1.04 Å from the N and 3.37 Å from the P. The two empty sites are 1.73 Å apart. Those two atoms are 4.00 Å apart. Of the host's other atoms, these have drawn together: Si–N from 3.11 to 1.79 Å. Of the host's other atoms, these have drawn apart: Si–N from 1.73 to 2.59 Å.", "relaxation_is_a_rough_one_from_an_extended_curve_in": "r²SCAN", "relaxation_energy_eV": {"HSE06": 0.81, "DD-r²SCAN": 0.91, "HISS": 0.96, "r²SCAN": 0.63}, "phonon_energy_meV": {"HSE06": 74, "DD-r²SCAN": 78, "HISS": 80, "r²SCAN": 68}, "Huang_Rhys_factor": {"HSE06": 9.7, "DD-r²SCAN": 11.0, "HISS": 11.0, "r²SCAN": 7.9}}, {"charge": -1, "net_spin_μB": 0, "structure_in_HSE06": "One N lies between the sites, with 1 N at 1.50 Å and 2 Si at 1.72 to 1.77 Å. One P lies on a 4-fold site of Si, with 4 N at 1.53 to 1.69 Å. A 4-fold site of Si is empty, 2.74 Å from the N and 2.88 Å from the P. A 3-fold site of N is empty, 1.04 Å from the N and 3.38 Å from the P. The two empty sites are 1.73 Å apart. Those two atoms are 3.99 Å apart. Of the host's other atoms, these have drawn together: Si–N from 3.11 to 1.78 Å. Of the host's other atoms, these have drawn apart: Si–N from 1.73 to 2.59 Å.", "relaxation_energy_eV": {"HSE06": 0.92, "DD-r²SCAN": 0.97, "HISS": 1.01, "r²SCAN": 0.8}, "phonon_energy_meV": {"HSE06": 82, "DD-r²SCAN": 86, "HISS": 87, "r²SCAN": 81}, "Huang_Rhys_factor": {"HSE06": 10.0, "DD-r²SCAN": 10.0, "HISS": 11.0, "r²SCAN": 8.8}}], "electron_capture": {"reaction": "P_Si–v_Si(0) + e⁻ → P_Si–v_Si(-1)", "centre": "neutral", "energy_released_eV": {"HSE06": 4.48, "DD-r²SCAN": 5.04, "HISS": 4.76, "r²SCAN": 4.26}, "barrier_on_the_curves_eV": {"HSE06": "over 2.5", "DD-r²SCAN": "over 2.5", "HISS": "over 2.5", "r²SCAN": "over 2.5"}, "Marcus's_barrier_eV": {"HSE06": "over 2.5", "DD-r²SCAN": "over 2.5", "HISS": "over 2.5", "r²SCAN": "over 2.5"}, "emitted_light_eV": {"HSE06": 3.57, "DD-r²SCAN": 4.07, "HISS": 3.75, "r²SCAN": 3.47}, "its_width_at_0_K_eV": {"HSE06": 0.68, "DD-r²SCAN": 0.7, "HISS": 0.71, "r²SCAN": 0.66}, "absorbed_light_that_frees_the_carrier_eV": {"HSE06": 5.29, "DD-r²SCAN": 5.95, "HISS": 5.72}, "doubts_on_the_cross_section": "In HSE06 the capture releases over three times its relaxation energy, where one vibration gives far too little, and other routes usually take over.", "direct_multiphonon_cross_section_at_300_K_cm²": {"HSE06": "under 1e-24", "DD-r²SCAN": "under 1e-24", "HISS": "under 1e-24", "r²SCAN": "under 1e-24"}, "in_HSE06": {"coupling_eV_per_u½Å": 0.014, "coupling_taken_at": "P_Si–v_Si(-1)", "Sommerfeld_factor_at_300_K": 1.0}}, "hole_capture": {"reaction": "P_Si–v_Si(-1) + h⁺ → P_Si–v_Si(0)", "centre": "attractive", "energy_released_eV": {"HSE06": 1.29, "DD-r²SCAN": 1.91, "HISS": 1.86, "r²SCAN": 0.73}, "barrier_rests_on_an_extended_curve_in": "HSE06, DD-r²SCAN, HISS and r²SCAN", "barrier_on_the_curves_eV": {"HSE06": 0.09, "r²SCAN": 0.0}, "Marcus's_barrier_eV": {"HSE06": 0.05, "DD-r²SCAN": 0.25, "HISS": 0.2, "r²SCAN": 0.0}, "emitted_light_eV": {"HSE06": 0.48, "DD-r²SCAN": 1.0, "HISS": 0.9}, "its_width_at_0_K_eV": {"DD-r²SCAN": 0.66, "HISS": 0.69}, "absorbed_light_that_frees_the_carrier_eV": {"HSE06": 2.2, "DD-r²SCAN": 2.88, "HISS": 2.87, "r²SCAN": 1.52}, "doubts_on_the_cross_section": "A value over 4.2e-14 cm² passes what s-wave scattering allows at 300 K, so it only shows that the capture is very fast.", "direct_multiphonon_cross_section_at_300_K_cm²": {"HSE06": 1e-13, "DD-r²SCAN": 5.4e-15, "HISS": 1.3e-14, "r²SCAN": 3.2e-13}, "its_range_among_the_hybrids_in_decades": 1.3, "in_HSE06": {"coupling_eV_per_u½Å": 0.093, "coupling_taken_at": "P_Si–v_Si(0)", "Sommerfeld_factor_at_300_K": 21.0, "coefficient_at_300_K_cm³_per_s": 1.2e-06, "cross_section_cm²": {"150 K": 2e-13, "450 K": 7.8e-14}, "its_activation_energy_near_300_K_eV": -0.02}}, "agreement_between_methods": {"the_level_lies": {"in the gap's lower half": "HSE06, DD-r²SCAN, HISS and r²SCAN"}, "the_lower_barrier_on_the_curves_is": {"the hole's": "HSE06, DD-r²SCAN, HISS and r²SCAN"}, "the_electron's_capture_is": {"inverted": "HSE06, DD-r²SCAN, HISS and r²SCAN"}, "the_hole's_capture_is": {"inverted": "HSE06, DD-r²SCAN, HISS and r²SCAN"}, "range_of_λ_among_the_hybrids_as_percent_of_its_mean": 13}, "atoms_in_HSE06": {"orbital_that_takes_the_carrier": "By Löwdin's projections at x = 0.5 and one k-point, which can make like atoms differ, it has 70% on N8 (mostly p), and 4% on the half of the atoms that is furthest from the defect.", "bonds_and_near_distances_that_change_most_Å_from_0_to_-1": ["N8–Si4 1.720 → 1.627", "N8–Si3 1.706 → 1.619", "Si3–N12 1.741 → 1.775", "Si4–N10 1.725 → 1.759", "Si3–N9 1.736 → 1.770", "Si5–N13 1.744 → 1.777", "N8–N7 3.062 → 3.093"], "columns": "atom | place at x = 0, in Å from the defect's middle | move to x = 1, in Å | moments at x = 0 and 1, in μB | Bader charges likewise", "nearest_atoms": ["N1 | 1.16 -1.16 0.72 | 0.00 0.00 -0.01 | 0.00 0.00 | -1.55 -1.55", "P1 | -0.85 0.76 -2.16 | 0.00 0.00 0.00 | 0.00 0.00 | 3.59 3.59", "N2 | 1.95 -2.43 0.72 | 0.00 0.00 0.00 | 0.00 0.00 | -1.60 -1.61", "N3 | -0.83 1.69 -0.93 | 0.00 0.00 -0.01 | 0.00 0.00 | -2.24 -2.24", "Si1 | -0.51 -1.60 0.73 | 0.00 0.00 0.01 | 0.00 0.00 | 3.17 3.17", "N4 | 0.48 -0.27 -2.15 | 0.00 0.00 0.00 | 0.00 0.00 | -2.31 -2.32", "N5 | -0.89 1.61 -3.62 | 0.00 0.00 0.00 | 0.00 0.00 | -2.32 -2.32", "N6 | -2.17 -0.29 -2.20 | 0.00 0.00 0.00 | 0.00 0.00 | -2.32 -2.32", "Si2 | 2.23 0.24 0.72 | -0.01 0.01 0.00 | 0.00 0.00 | 3.17 3.17", "N7 | -2.02 -0.64 0.73 | 0.00 -0.01 0.00 | 0.01 0.00 | -2.35 -2.35", "N8 | -0.81 1.71 2.28 | 0.04 0.00 0.00 | 0.70 0.00 | -1.67 -2.31", "Si3 | -0.83 0.72 3.67 | 0.00 0.05 -0.08 | 0.05 0.00 | 3.19 3.18", "Si4 | -1.04 3.42 2.18 | 0.00 -0.10 0.00 | 0.05 0.00 | 3.18 3.18", "N9 | -2.24 -0.30 3.64 | 0.01 -0.03 0.01 | 0.03 0.00 | -2.38 -2.40", "Si5 | 1.91 2.98 2.16 | -0.05 -0.01 0.01 | 0.01 0.00 | 3.18 3.18", "N10 | 0.56 4.06 2.16 | -0.02 0.02 -0.01 | 0.02 0.00 | -2.38 -2.39", "N11 | 1.93 2.07 3.63 | 0.06 0.00 0.01 | 0.02 0.00 | -2.38 -2.40", "N12 | -0.87 1.66 5.13 | -0.01 0.00 -0.01 | 0.00 0.00 | -2.40 -2.40", "N13 | 3.30 4.03 2.16 | -0.02 0.00 0.00 | 0.00 0.00 | -2.39 -2.38"]}, "curves_in_HSE06": {"columns": "x | Q in u½Å | the cell's energy in eV above its own minimum, of P_Si–v_Si(0) | of P_Si–v_Si(-1). Brackets mark a point that the curve leaves out, as one charge's electrons are changing their state there or before it, and a dash one that wasn't obtained.", "points": ["-2.16 | -2.10 | 2.583 | 5.988", "-1.55 | -1.51 | 1.387 | 4.114", "-1.00 | -0.97 | 0.590 | 2.632", "-0.48 | -0.46 | 0.137 | 1.491", "0.00 | 0.00 | 0.000 | 0.710", "0.25 | 0.24 | 0.039 | 0.406", "0.50 | 0.49 | 0.155 | 0.184", "0.75 | 0.73 | 0.346 | 0.047", "1.00 | 0.97 | 0.601 | 0.000", "1.43 | 1.39 | (1.106) | 0.148", "1.87 | 1.82 | (1.663) | 0.612", "2.30 | 2.24 | – | 1.412", "2.74 | 2.67 | – | 2.613"]}, "host_crystal": {"primitive_cell_Å": ["0.0000 0.0000 -2.9061", "3.8027 -6.5865 0.0000", "-7.6055 0.0000 0.0000"], "supercell_matrix": [[0, 2, 1], [0, 1, -1], [-4, -1, 0]], "nearest_image_Å": 13.2, "means_over_directions_in_r²SCAN": {"optical_permittivity": 4.02, "static_permittivity": 7.75, "mean_longitudinal_optical_phonon_meV": 130}, "masses_of_one_band_and_valley_in_HSE06": {"electron": {"density_of_states": 0.71, "harmonic_mean": 0.47}, "hole": {"density_of_states": 1.0, "harmonic_mean": 0.96}}}, "notes_on_the_results": {"notes_with_values_in_HSE06_unless_they_name_another_method": ["This P_Si–v_Si(-1) lies 0.03 eV above the lowest that was found at that charge. The level between the two charges' lowest states is at 1.25 eV from the valence band's edge."]}, "run_times": ["HSE06 relaxation and search for lower electronic states in our DFT code, 3 runs (167 atoms): 20 to 25 s each on one H100.", "HSE06 in our DFT code: both charges' relaxations, the points of both curves, and the searches for lower electronic states (167 atoms): 144 s on one H100.", "HSE06 relaxation of the perfect supercell, and band edges in the primitive cell, in our DFT code (168 atoms): 27 s on one H200.", "HSE06 electron–phonon couplings with the band edges in our DFT code (167 atoms): 108 s on one H100.", "DD-r²SCAN in our DFT code: both charges' relaxations, the points of both curves, and the searches for lower electronic states (167 atoms): 163 s on one H100.", "DD-r²SCAN relaxation of the perfect supercell, and band edges in the primitive cell, in our DFT code (168 atoms): 17 s on one H200.", "HISS in our DFT code: both charges' relaxations, the points of both curves, and the searches for lower electronic states (167 atoms): 195 s on one H100.", "HISS relaxation of the perfect supercell, and band edges in the primitive cell, in our DFT code (168 atoms): 37 s on one H200.", "r²SCAN in our DFT code: both charges' relaxations, the points of both curves, and the searches for lower electronic states (167 atoms): 418 s on 32 vCPUs (Intel Xeon 6975P-C).", "r²SCAN relaxation of the perfect supercell, and band edges in the primitive cell, in our DFT code (168 atoms): 12 s on 32 vCPUs (AMD EPYC)."]}